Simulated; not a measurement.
{"formula": "Ni4Al11", "space_group": "P-1", "property": "optical response and colour of a metal", "method": {"name": "r²SCAN", "program": "dft", "known_error": "In our tests on 21 metals, its reflectance near 633 nm missed the measured one by 4 percentage points in the median, but by 19 to 28 in copper, TiN and AuAl₂, and in an earlier test by 38 in VN."}, "notes": ["The spectrum is that of independent particles, without local fields or spin–orbit coupling. The free electrons' damping isn't calculated, but taken as 0.1 eV. The transitions between bands are smeared by 0.1 eV, and their lifetimes, which would smooth peaks and dips, are left out.", "A reflectance is a flat surface's at normal incidence, and the colour is that of its mirror reflection in daylight. They and ε are means over polarisations. The film is free-standing and has that mean ε, and the sunlight is AM1.5G. The sphere is far smaller than the wavelength, and a value for a range is a mean over photon energy.", "The lowest plasmon is taken as the first energy at which ε₁ rises through zero with an ε₂ under 2, or under 5 if that zero is sharp. The strongest peak of energy loss can lie far higher. Over 8 eV ε₁ often grazes zero, so the plasmon can be many eV wide, and another zero could have counted. Its energy hasn't been tested against measurement."], "values": {"unscreened_plasma_energy_of_free_electrons_eV": 4.62, "least_unscreened_plasma_energy_over_polarisations_eV": 4.13, "polarisation_of_plasmon_and_onset": "in the direction in which the crystal conducts best", "lowest_plasmon_eV": 17.51, "interband_onset_eV": null, "reflectance_percent": {"450 nm": 61, "550 nm": 65, "633 nm": 66, "650 nm": 67}, "permittivity_at_633_nm": {"ε1": -9.1, "ε2": 29}, "interband_ε2": {"0.5 eV": 106, "0.75 eV": 80, "1 eV": 63, "1.25 eV": 45, "1.5 eV": 40, "2 eV": 28, "3 eV": 17, "5 eV": 8.0}, "plasmonic_quality_−ε1/ε2_at_633_nm": 0.31, "colour_CIELAB": {"L*": 84, "a*": 0, "b*": 3, "C*": 3}, "sunlight_absorbed_by_an_opaque_piece_percent": 32, "daylight_through_a_10_nm_film_percent": 15, "width_of_hyperbolic_range_eV": 0.0, "absorption_of_a_small_sphere_in_water_um2_per_um3": {"400 to 700 nm": 12, "700 to 1350 nm": 3.1}, "mean_interband_ε2_from_800_to_2500_nm": 64}, "structure": {"cell": {"a": 4.799, "b": 4.903, "c": 9.277, "alpha": 84.73, "beta": 75.23, "gamma": 78.88}, "sites": [["Ni", "2i", 0.1923, 0.599, 0.366], ["Ni", "2i", 0.3841, 0.6906, 0.8539], ["Al", "1a", 0, 0, 0], ["Al", "2i", 0.1164, 0.4475, 0.1223], ["Al", "2i", 0.1279, 0.0405, 0.7158], ["Al", "2i", 0.2796, 0.0907, 0.4132], ["Al", "2i", 0.2925, 0.5327, 0.6178], ["Al", "2i", 0.4735, 0.8276, 0.1323]], "relaxed_in": "r²SCAN", "starting_structure": "a guess, made by putting other elements into another crystal's structure, and relaxing or resizing it with learned potentials"}, "ground_state": {"method": "r²SCAN", "program": "dft", "energy_above_hull_meV_per_atom": 83, "magnetic_order": "none"}, "notes_on_the_results": {"notes": ["The free electrons' plasma energy is 4.62 eV (4.9 at 36° from b, 4.8 at 48° from c and 4.1 at 35° from a). The plasmon is given for light polarised in the direction in which the crystal conducts best. With the transitions between bands, the lowest plasmon lies at 17.51 eV, where that polarisation's ε₁ rises through zero and ε₂, with the free electrons' part, is 0.30.", "For light polarised in the direction in which the crystal conducts best, the ε₂ of the transitions between bands is already over 1 at 0.3 eV, the lowest energy that is looked at, so no onset is given. A clear window, in which it stays under 1 just above the plasmon, is looked for only where the plasmon lies under 5 eV.", "At 633 nm, depending on the polarisation, the reflectance runs from 65 to 69%, a contrast of 4 points.", "The absorption of a small sphere of it in water has no strong, clear peak between 0.5 and 5 eV, but rises to 50 μm² per μm³ by 5 eV. The sphere's plasmon needs ε₁ near −3.5 and a small ε₂.", "From 1.34 eV to 1.52 eV, ε₁ is negative for one polarisation and positive for another. But to count as hyperbolic it has to be larger in size than ε₂ in both, and no such range is 0.05 eV wide. Within that stretch it comes nearest at 1.44 eV, where ε is −25 + 39i at 36° from c and 1.3 + 43i at 47° from a."]}, "run_times": {"this_property": ["r²SCAN single point with independent-particle optics (15 atoms, 324 k-points, 140 bands, k·p interpolation between the k-points): 73 s on 16 vCPUs (AMD EPYC)."]}}